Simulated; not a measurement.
{"formula": "Y5Ag", "space_group": "P4/mmm", "property": "electric field gradients and quadrupole couplings", "method": {"name": "r²SCAN", "program": "dft", "known_error": "In our tests on 74 crystals, none a known magnet or with a U, 83 quadrupole couplings lay typically 10% from the measured ones, but small ones can be far off, and in four salts with nearly degenerate d orbitals Fe's Mössbauer splittings were mostly 1.6 to 3 times too large."}, "notes": ["The gradients are for atoms at rest. Vzz is the tensor's principal value of largest size. A site's number counts its element's sites in the structure's order.", "The gradients are those of the magnetic state, whose order, uneven filling of the orbitals or slight distortion can give a site a gradient or an asymmetry that the structure's symmetry forbids. Where it makes a site's atoms differ, the largest is given.", "The remaining notes are on the crystal's structure and ground state.", "r²SCAN can give a metal moments that are too large, or that the real one lacks, and can choose the wrong order."], "caution": "Some of these results are doubtful; see the notes after them.", "structure": {"cell": {"a": 3.674, "c": 13.487}, "sites": [["Y", "1a", 0, 0, 0], ["Y", "2g", 0, 0, 0.3668], ["Y", "2h", 0.5, 0.5, 0.1861], ["Ag", "1d", 0.5, 0.5, 0.5]], "relaxed_in": "r²SCAN", "starting_structure": "a calculated one from the Alexandria database"}, "values": {"sites": {"Y1": {"Vzz_1e21_V_per_m2": 0.35, "asymmetry": 0.0}, "Y2": {"Vzz_1e21_V_per_m2": 1.65, "asymmetry": 0.0}, "Y3": {"Vzz_1e21_V_per_m2": 2.97, "asymmetry": 0.0}, "Ag": {"Vzz_1e21_V_per_m2": -4.25, "asymmetry": 0.0, "Vzz_axis": "along c"}}}, "ground_state": {"method": "r²SCAN", "program": "dft", "energy_above_hull_meV_per_atom": 49, "magnetic_order": "ferrimagnetic"}, "notes_on_the_results": {"notes": ["By Löwdin's projections, Ag's d orbitals hold 9.75 electrons, and dxy + dx²−y² − (dxz + dyz)/2 − dz² is 0.00, with z along the axis of Vzz. These counts move charge from anions to cations, so they compare only between sites with like neighbours, and to about 0.03 electron. A positive imbalance makes Vzz more positive, but uneven p orbitals, which aren't counted, often outweigh it.", "At Y1, Y2 and Y3, a coarser mesh of k-points may change the gradient by up to a quarter, or by 0.04 × 10²¹ V/m² where it is small."]}, "run_times": {"this_property": ["r²SCAN single point with electric field gradients, 2 runs (6 atoms, spin-polarised): 32 s (1,014 k-points) and 57 s (2,166 k-points) on 16 vCPUs (AMD EPYC).", "r²SCAN single point (6 atoms, 484 k-points, spin-polarised): 80 s on 4 vCPUs (AMD EPYC).", "Together these used 29 vCPU-minutes."]}}